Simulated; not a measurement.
{"formula": "Y3Au2In9", "space_group": "Immm", "property": "optical response and colour of a metal", "method": {"name": "r²SCAN", "program": "dft", "known_error": "In our tests on 21 metals, its reflectance near 633 nm missed the measured one by 4 percentage points in the median, but by 19 to 28 in copper, TiN and AuAl₂, and in an earlier test by 38 in VN."}, "notes": ["The spectrum is that of independent particles, without local fields or spin–orbit coupling. The free electrons' damping isn't calculated, but taken as 0.1 eV. The transitions between bands are smeared by 0.1 eV, and their lifetimes, which would smooth peaks and dips, are left out.", "A reflectance is a flat surface's at normal incidence, and the colour is that of its mirror reflection in daylight. They and ε are means over polarisations. The film is free-standing and has that mean ε, and the sunlight is AM1.5G. The sphere is far smaller than the wavelength, and a value for a range is a mean over photon energy. The dip is the lowest clear local minimum from 390 to 750 nm, and its place is only rough.", "The lowest plasmon is taken as the first energy at which ε₁ rises through zero with an ε₂ under 2, or under 5 if that zero is sharp. The strongest peak of energy loss can lie far higher. Over 8 eV ε₁ often grazes zero, so the plasmon can be many eV wide, and another zero could have counted. Its energy hasn't been tested against measurement."], "values": {"unscreened_plasma_energy_of_free_electrons_eV": 3.6, "least_unscreened_plasma_energy_over_polarisations_eV": 2.7, "polarisation_of_plasmon_and_onset": "along b", "lowest_plasmon_eV": 11.88, "interband_onset_eV": null, "reflectance_percent": {"450 nm": 63, "550 nm": 61, "633 nm": 63, "650 nm": 63}, "permittivity_at_633_nm": {"ε1": -5.4, "ε2": 28}, "dip_in_reflectance": {"wavelength_nm": 520, "reflectance_percent": 60}, "interband_ε2": {"0.5 eV": 75, "0.75 eV": 55, "1 eV": 46, "1.25 eV": 37, "1.5 eV": 37, "2 eV": 27, "3 eV": 17, "5 eV": 4.9}, "plasmonic_quality_−ε1/ε2_at_633_nm": 0.19, "colour_CIELAB": {"L*": 82, "a*": 2, "b*": -2, "C*": 3}, "sunlight_absorbed_by_an_opaque_piece_percent": 36, "daylight_through_a_10_nm_film_percent": 16, "width_of_hyperbolic_range_eV": 0.0, "absorption_of_a_small_sphere_in_water_um2_per_um3": {"400 to 700 nm": 11, "700 to 1350 nm": 3.6}, "mean_interband_ε2_from_800_to_2500_nm": 47}, "structure": {"cell": {"a": 4.521, "b": 11.507, "c": 12.956}, "sites": [["Y", "2a", 0, 0, 0], ["Y", "4i", 0, 0, 0.3193], ["Au", "4h", 0, 0.1883, 0.5], ["In", "2d", 0.5, 0, 0.5], ["In", "8l", 0, 0.284, 0.1367], ["In", "8l", 0, 0.3771, 0.3488]], "relaxed_in": "r²SCAN", "starting_structure": "a guess, made by putting other elements into a known structure and scaling its cell"}, "ground_state": {"method": "r²SCAN", "program": "dft", "energy_above_hull_meV_per_atom": 100, "magnetic_order": "none"}, "notes_on_the_results": {"notes": ["The free electrons' plasma energy is 3.60 eV (3.9 along a, 4.0 along b and 2.7 along c). The plasmon is given for light polarised along b, where the crystal conducts best. With the transitions between bands, the lowest plasmon lies at 11.88 eV, where that polarisation's ε₁ rises through zero and ε₂, with the free electrons' part, is 0.48.", "For light polarised along b, the ε₂ of the transitions between bands is already over 1 at 0.3 eV, the lowest energy that is looked at, so no onset is given. A clear window, in which it stays under 1 just above the plasmon, is looked for only where the plasmon lies under 5 eV.", "At 633 nm, depending on the polarisation, it reflects 60% along a, 63% along b and 65% along c, a contrast of 4 points by the unrounded values.", "The absorption of a small sphere of it in water has no strong, clear peak between 0.5 and 5 eV, but rises to 90 μm² per μm³ by 5 eV. The sphere's plasmon needs ε₁ near −3.5 and a small ε₂.", "From 0.36 eV to 1.71 eV, ε₁ is negative for one polarisation and positive for another. But to count as hyperbolic it has to be larger in size than ε₂ in both, and no such range is 0.05 eV wide. Within that stretch it comes nearest at 1.20 eV, where ε is 3.8 + 34i along a, −24 + 42i along b and 17 + 42i along c."]}, "run_times": {"this_property": ["r²SCAN single point with independent-particle optics (14 atoms, 192 k-points, 205 bands, k·p interpolation between the k-points): 4.3 min on 4 vCPUs (Intel Xeon)."]}}